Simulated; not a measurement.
{"formula": "ZrAgAl", "space_group": "P-6m2", "property": "surface energy and work function", "of": {"face": "(1 0 -1 0)", "terminations": ["Ag, with Al at 1.30 Å beneath it as cut", "Zr, with Al at 1.30 Å beneath it as cut"]}, "method": {"name": "r²SCAN on a slab", "program": "dft", "known_error": "In our r²SCAN tests, work functions were 0.2 eV too low on average and up to 0.7 (37 faces of 16 crystals), and five elements' mean surface energies within 21% of measurement; compounds' are untested."}, "notes": ["The surface stress is rough: in our test on one face of a metal, it went from 0.8 to 1.9 N/m with the mesh and the thickness.", "The cut breaks 28.0 Zr–Ag (3.05 Å), 14.0 Zr–Al (3.05 Å) and 7.0 Ag–Al (2.60 Å) bonds per nm², for the two new faces together.", "The slab's two sides differ, so its energy and stress are their means, and any pair of numbers is in the order of the terminations.", "The slab is bare and stoichiometric. A learned potential (PET-OMat) chose its cut and starting positions, from which r²SCAN relaxed it, with its middle held. A reconstruction may have been missed, and no other thickness was tried."], "caution": "The crystal's structure or ground state is in some doubt; see the notes after the results.", "values": {"mean_surface_energy_J_per_m2": 1.86, "work_function_eV": [3.36, 3.06], "mean_tensile_surface_stress_averaged_over_directions_N_per_m": 1.1, "outer_atoms_move_out_from_slab_middle_A": [{"Ag": -0.08}, {"Zr": -0.18}]}, "structure": {"cell": {"a": 4.508, "c": 3.174}, "sites": [["Zr", "1a", 0, 0, 0], ["Ag", "1d", "1/3", "2/3", 0.5], ["Al", "1f", "2/3", "1/3", 0.5]], "relaxed_in": "r²SCAN", "starting_structure": "a calculated one from the Alexandria database", "slab": {"atoms": 12, "thickness_A": 15.6, "surface_cell": {"a": 3.17, "b": 4.51, "gamma": 90.0}}}, "ground_state": {"method": "r²SCAN", "program": "dft", "energy_above_hull_meV_per_atom": 47, "magnetic_order": "none"}, "notes_on_the_results": {"notes": ["Another cut of this face gives 1.79 J/m², as the mean of its two sides.", "The remaining notes are on the crystal's structure and ground state.", "Another structure of this formula, one built by analogy with a form of ZrCuAl, in space group Imma, lies 16 meV per atom below the crystal."]}, "run_times": {"this_property": ["The learned potential PET-OMat, first guess at the structure, which DFT may not use (3 atoms): 7 s on 4 vCPUs (Intel Xeon).", "The learned potential PET-OMat, screening and relaxations of candidate slabs, 3 runs (at most 112 atoms): from 20 s (1 face) to 84 s (11 faces) on 16 vCPUs (AMD EPYC), summing to 2.1 min.", "r²SCAN relaxation in a fixed cell, 5 runs (cell with vacuum): from 17 s (15 atoms, 64 k-points, 4 steps) to 88 s (30 atoms, 40 k-points, 6 steps) on 16 vCPUs (Intel Xeon), summing to 3.9 min.", "r²SCAN single point, 6 runs: from 12 s (18 atoms, 144 k-points, cell with vacuum) to 72 s (24 atoms, 108 k-points, cell with vacuum) on 16 vCPUs, summing to 2.8 min.", "r²SCAN single point, 4 runs: from 14 s (3 atoms, 3,024 k-points) to 55 s (3 atoms, 3,888 k-points) on 4 vCPUs (Intel Xeon), summing to 2.8 min.", "Together these used 2.6 vCPU-hours.", "These runs were for 5 cuts of its faces together."]}}